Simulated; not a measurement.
{"formula": "Tl2NiF4", "space_group": "I4/mmm", "property": "effective masses", "method": {"name": "r²SCAN+U without spin–orbit coupling or phonons, as the bare bands' conductivity masses, averaged over each edge's carriers at 300 K", "program": "The DFT code and BoltzTraP2 26.3.1", "known_error": "We have no test on magnets, whose masses depend strongly on the functional and the U."}, "notes": ["A carrier's mass is the harmonic mean over directions.", "The distance to the next band is the least at one k-point, among the states within 0.1 eV of the edge.", "The masses are averaged over magnetic domains.", "Spin–orbit coupling on its heavy atoms can change the masses markedly.", "The moments are held in their order, which a real crystal may have lost at 300 K. Another order, even of nearly the same energy, can halve or double a heavy mass.", "These masses can depend strongly on the U, and with the same U two codes differed by a quarter in one of our tests. Real carriers in such a crystal may hop as small polarons, which are left out.", "The remaining notes are on the crystal's structure and ground state.", "In our tests on five chlorides and bromides, the gap in r²SCAN with a U was up to 1.5 eV too narrow. We have tested no fluoride, whose gap may be several eV too narrow.", "With spin–orbit coupling a gap in r²SCAN+U is usually too narrow, so it needn't be nearer the real one than the gap without.", "r²SCAN+U can choose the wrong magnetic order, or give one to a crystal that really has none."], "structure": {"cell": {"a": 4.046, "c": 14.078}, "sites": [["Tl", "4e", 0, 0, 0.3515], ["Ni", "2a", 0, 0, 0], ["F", "4c", 0, 0.5, 0], ["F", "4e", 0, 0, 0.141]], "relaxed_in": "r²SCAN+U (U = 2.4 eV on Ni)", "starting_structure": "a calculated one from the Materials Project"}, "values": {"electron_mass_mₑ": 0.59, "electron_masses_by_direction_mₑ": {"in the ab plane": 0.53, "along c": 0.77}, "electron_density_of_states_mass_mₑ": 1.1, "effective_density_of_conduction_states_at_300_K_per_cm3": 2.8e+19, "distance_to_the_next_conduction_band_of_its_spin_eV": 0.1, "hole_mass_mₑ": 2.1, "hole_masses_by_direction_mₑ": {"in the ab plane": 1.6, "along c": 4.7}, "hole_density_of_states_mass_mₑ": 3.6, "effective_density_of_valence_states_at_300_K_per_cm3": 1.7e+20, "distance_to_the_next_valence_band_of_its_spin_eV": 0.0}, "ground_state": {"method": "r²SCAN+U", "program": "dft", "energy_above_hull_meV_per_atom": 0, "magnetic_order": "antiferromagnetic"}, "notes_on_the_results": {"notes": ["The magnetic cell is twice as large as the crystal's primitive cell. That folds the bands, so the next band can be the same one, brought from another wavevector."]}, "run_times": {"this_property": ["r²SCAN+U single point with band energies, 7 runs (14 atoms, 160 k-points, spin-polarised): from 14 s (bands at 1 k-point) to 2.3 min (bands at 320 k-points) on 16 vCPUs, summing to 6.9 min.", "BoltzTraP2, band interpolation and Boltzmann transport (14 atoms, 12 bands, 636 irreducible k-points): 28 s on 4 vCPUs (AMD EPYC).", "Together these used 1.9 vCPU-hours."]}}